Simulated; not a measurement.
{"formula": "PbBAsO5", "space_group": "P3_1", "property": "effective masses", "method": {"name": "r²SCAN without spin–orbit coupling or phonons, as the bare bands' conductivity masses, averaged over each edge's carriers at 300 K", "program": "The DFT code and BoltzTraP2 26.3.1", "known_error": "Without spin–orbit coupling, masses in compounds of Tl, Pb, Bi, Po or At can be far off, and in our tests on two lead chalcogenides were about four times the measured ones or more."}, "notes": ["A carrier's mass is the harmonic mean over directions.", "The distance to the next band is the least at one k-point, among the states within 0.1 eV of the edge.", "Spin–orbit coupling on its heavy atoms can change the masses markedly.", "Coordinates of k are in the reciprocal axes of the conventional cell.", "The remaining notes are on the crystal's structure and ground state.", "The gap in r²SCAN is typically 20 to 30% too narrow, by our tests.", "With spin–orbit coupling a gap in r²SCAN is usually too narrow, so it needn't be nearer the real one than the gap without."], "structure": {"cell": {"a": 7.157, "c": 6.932}, "sites": [["Pb", "3a", 0.0029, 0.3994, 0], ["B", "3a", 0.1064, 0.0932, 0.3545], ["As", "3a", 0.0042, 0.4066, 0.4994], ["O", "3a", 0.0533, 0.0079, 0.548], ["O", "3a", 0.1321, 0.3174, 0.3435], ["O", "3a", 0.1634, 0.5879, 0.6609], ["O", "3a", 0.337, 0.1538, 0.3082], ["O", "3a", 0.5326, 0.3954, 0.6831]], "relaxed_in": "r²SCAN", "starting_structure": "a calculated one from the Materials Project"}, "values": {"electron_mass_mₑ": 0.83, "electron_masses_by_direction_mₑ": {"in the ab plane": 0.87, "along c": 0.75}, "electron_density_of_states_mass_mₑ": 1.8, "effective_density_of_conduction_states_at_300_K_per_cm3": 6.1e+19, "conduction_bottom_at": "L", "distance_to_the_next_conduction_band_eV": 0.41, "hole_mass_mₑ": 2.9, "hole_masses_by_direction_mₑ": {"in the ab plane": 5.4, "along c": 1.5}, "hole_density_of_states_mass_mₑ": 5.8, "effective_density_of_valence_states_at_300_K_per_cm3": 3.5e+20, "valence_top_at": "near k = (0.33, 0.33, 0.04)", "distance_to_the_next_valence_band_eV": 0.17}, "ground_state": {"method": "r²SCAN", "program": "dft", "energy_above_hull_meV_per_atom": 3, "magnetic_order": "none"}, "run_times": {"this_property": ["r²SCAN single point with band energies, 5 runs (24 atoms, 4×4×4 k-mesh): from 14 s (bands at 36 k-points) to 57 s (bands at 320 k-points) on 16 vCPUs (AMD EPYC), summing to 3.3 min.", "r²SCAN single point with band energies (24 atoms, 4×4×4 k-mesh, bands at 1 k-point): 17 s on 4 vCPUs (AMD EPYC).", "BoltzTraP2, band interpolation and Boltzmann transport (24 atoms, 5 bands, 509 irreducible k-points): 4 s on 4 vCPUs (AMD EPYC).", "Together these used 55 vCPU-minutes."]}}